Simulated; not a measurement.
{"formula": "Zr2MnCoIr2Al2", "space_group": "P-4m2", "property": "magnetic ground state among collinear orders", "method": {"name": "r²SCAN", "program": "dft", "known_error": "On metals of V to Ni other than oxides and halides in our tests, it told rightly whether a magnet has a net moment or is an antiferromagnet in 82 of 96, made strong magnets' net moments 14% too large on average, and gave moments to 13 of 22 that have no magnetic order. Its competing phases and elements may have used any of our builds. Put on one zero, their energies agreed within 0.13 meV per atom in nine of ten, but about one magnetic run in fifty ended in another state."}, "notes": ["The moments are spins alone, and a site's is that within a sphere whose radius is about 0.4 of its atom's shortest bond.", "A label such as Ir1 counts that element's sites, in the structure's order.", "The values with spin–orbit coupling rest on a further run, with no atom moved and the spins started along c. All the others leave it out.", "The polarisation is averaged over about 0.1 eV.", "Moments that are too large can reverse the polarisation's sign, as they do in iron.", "r²SCAN puts the magnetic metals Cr, Fe and Co too low in energy beside many of their compounds, so one that has been made can seem unstable, most of all where that element is among its competing phases.", "In our tests r²SCAN made most magnetic metals' net moments too large, a few by over half. A weak moment can be several times too large, and even a large one may not be real."], "caution": "Some of these results are doubtful; see the notes after them.", "structure": {"cell": {"a": 4.431, "c": 6.362}, "sites": [["Zr", "2g", 0, 0.5, 0.256], ["Mn", "1a", 0, 0, 0], ["Co", "1c", 0.5, 0.5, 0.5], ["Ir", "1b", 0.5, 0.5, 0], ["Ir", "1d", 0, 0, 0.5], ["Al", "2g", 0, 0.5, 0.7403]], "relaxed_in": "r²SCAN", "starting_structure": "a calculated one from the Open Quantum Materials Database"}, "values": {"magnetic_order": "ferrimagnetic", "kind_of_order_is_decided_in_this_method": true, "net_moment_μB_per_formula_unit": 2.09, "magnetisation_T": 0.19, "site_moments_μB": {"Zr": -0.05, "Mn": 3.77, "Co": -1.68, "Ir1": 0.09}, "spin_polarisation_at_fermi_level_percent": 11, "with_spin_orbit": {"sizes_of_spin_moments_μB": {"Mn": 3.79, "Co": 1.67}, "net_spin_moment_μB_per_formula_unit": 2.16}, "without_it_on_the_same_k_points": {"sizes_of_spin_moments_μB": {"Mn": 3.79, "Co": 1.67}, "net_spin_moment_μB_per_formula_unit": 2.16}, "list_of_orders": [{"order": "the ground state's order (spins opposed in none of the Mn–Mn pairs at 4.45 Å, none of the Co–Co pairs at 4.45 Å and all of the Co–Mn pairs at 4.48 Å)", "energy_meV_per_magnetic_atom": -114}, {"order": "spins opposed in all of the Mn–Mn pairs at 4.45 Å, all of the Co–Co pairs at 4.45 Å and half of the Co–Mn pairs at 4.48 Å", "energy_meV_per_magnetic_atom": -70}, {"order": "spins opposed in all of the Mn–Mn pairs at 4.45 Å, none of the Co–Co pairs at 4.45 Å and half of the Co–Mn pairs at 4.48 Å", "energy_meV_per_magnetic_atom": -54}, {"order": "parallel spins", "energy_meV_per_magnetic_atom": 0}]}, "ground_state": {"method": "r²SCAN", "program": "dft", "energy_above_hull_meV_per_atom": 57}, "notes_on_the_results": {"notes": ["By their coarse meshes of k-points, the list's energies can be several meV off.", "Spins are parallel out to 4.43 Å, and opposed in all of the Co–Mn pairs at 4.47 Å and in none of the Co–Co pairs at 6.27 Å.", "This is the lowest state found from eight collinear starts. The list's distances and energies, per Mn or Co atom, are from rougher runs with fewer k-points, on the structure relaxed from parallel spins. With the two compared states relaxed and with the full k-points, this state lies 117 meV per Mn or Co atom below parallel spins. The list leaves out further states, from −28 up."]}}